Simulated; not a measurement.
{"film": "densified amorphous SiO₂", "guest": "Sn", "method": "Plane-wave PAW DFT in our DFT code, at Γ, in fixed periodic cells with one added atom of the guest. Many starts were proposed by a learned potential, and r²SCAN found every structure here, with a cutoff of 330 eV, coarse grids and a held total spin. Energies are single points at those structures, with a free spin and the program's search for lower electronic states, in r²SCAN, r²SCAN+rVV10 and PBEsol at 570 eV, and in HSE06 and DD-PBE0 at 510 eV. (The cutoffs are smooth, and the program's warnings quote their upper ends, 10% higher.) Another method may prefer another site, spin or path than r²SCAN's. DD-PBE0 is PBE0 with 1/ε∞ of exact exchange, here 0.43. A full shell with a wide gap was tested for a magnetic state only in r²SCAN. There is no spin–orbit coupling, and no thermal or zero-point term. A cell's highest filled and lowest empty Kohn–Sham levels are given where they lie at the guest, shifted for its images, which can put them outside the gap.", "cells": "The film is modelled by 5 periodic cells, with no surface, which were chosen from 12 for a low energy and a wide gap. Each was built from chosen groups, with no dangling bond, by Wooten, Winer and Weaire's bond switching on our own rough springs, at a chosen 2.7 g/cm³, so its chemistry is assumed, and a deposited film has more defects. The learned potential PET-MAD-S 1.6 then relaxed each, with or without a brief anneal, and kept whichever of 40 or more local disturbances lowered it, and r²SCAN+rVV10 relaxed it to zero stress. This record uses 2 of them.", "check_against_measurements": "We found no measured energy of solution or charge level to check these against. Ten ions' bonds in silica, two silicate glasses and As₂Se₃ were a mean of 3.7% from those in X-ray absorption, and mostly too long, which missed our mark of 3%. The measured ions have compensating charges nearby, which these lack, and six are in a glass of another composition.", "known_errors": "Cells scatter by a median 0.14 eV, and in 10 trials another seed's first search moved the stablest energy by a mean of 0.15 eV (each about 6% of a typical one), and at worst by 0.65 eV. In cells four times as large, 9 energies at charge +1 moved by a mean of 0.02 eV (about 1%), 16 at +2 by 0.10 eV (2%), and 10 at higher charges by 0.25 eV (5%), and at worst by 0.53 eV. About a tenth of charged sites have a potential that is centred away from the guest, and can be further off. VASP's r²SCAN, at the same structures, differed from 21 energies of solution by a mean of 0.04 eV (1.5%). A search twice as hard found a site over 0.1 eV lower for 16 of 81 charges, and ended that much higher for 3. Real films have rarer and deeper sites, and other defects, than a few small cells do, and their density may differ.", "film_alone": {"atoms_in_a_cell": {"Si": 40, "O": 80}, "density_g_per_cm3": 2.57, "r²SCAN_permittivity_at_Γ_as_a_median_of_three_cells": {"static": 4.32, "optical": 2.33}, "gap_at_Γ_eV": {"r²SCAN": 6.37, "r²SCAN+rVV10": 6.26, "PBEsol": 5.62, "HSE06": 7.54, "DD-PBE0": 10.23}}, "definitions": "An energy of solution is that of moving one atom from its own crystal (white (β) Sn, relaxed in each semilocal method on a dense mesh), or from the vacuum, to the lowest site found in a cell. Any electrons go to or from the middle of that method's gap. A real contact sets another Fermi level, and each eV higher adds the charge × 1 eV, so a negative energy needn't mean that the metal dissolves. A charge is the whole cell's, and needn't be the guest's oxidation state. Its images are corrected by Kumagai and Oba's scheme. Charges from 0 to +3 were tried. A learned potential relaxed over 100 starts in a cell, in its voids and its bonds, and at each charge r²SCAN relaxed the lowest few and some others. The guest replaces no atom, so a slow reaction with the film could end lower. A charge has values only if r²SCAN leaves no loose electron, hole or spin in the film in at least half of the cells, though the film's own bonds may take up or give a pair of electrons. A level under 0 or over the gap lies in a band. Two of the film's atoms count as bonded up to 0.33 Å over their covalent radii's sum, unless both are Si, Ge, B or P and they share two or more N, O or C neighbours. A bond is listed as broken or made only if their distance also changes by over 0.5 Å, and a metal's contacts with metals, Si or Ge aren't listed.", "stablest_charge_at_mid-gap": {"r²SCAN": "+1", "r²SCAN+rVV10": "+1", "PBEsol": "+1", "HSE06": "+2", "DD-PBE0": "+2"}, "its_mean_energy_of_solution_eV": {"from_its_crystal": {"r²SCAN": 2.3, "r²SCAN+rVV10": 2.09, "PBEsol": 2.41}, "from_the_free_atom": {"r²SCAN": -0.83, "r²SCAN+rVV10": -1.3, "PBEsol": -1.15, "HSE06": -0.85, "DD-PBE0": -1.24}}, "references'_moments_μB": {"the_free_atom": 2.0}, "mean_charge_levels_over_the_valence_edge_eV": {"r²SCAN": {"+3/+2": -1.11, "+2/+1": 2.94, "+1/0": 3.57}, "r²SCAN+rVV10": {"+3/+2": -1.09, "+2/+1": 2.92, "+1/0": 3.57}, "PBEsol": {"+3/+2": -1.21, "+2/+1": 2.79, "+1/0": 3.05}, "HSE06": {"+3/+2": -0.41, "+2/+1": 3.83, "+1/0": 4.41}, "DD-PBE0": {"+3/+2": 1.06, "+2/+1": 5.33, "+1/0": 6.03}}, "methods_agree_on": {"the_stablest_charge": false, "the_sign_from_its_crystal": true, "the_sign_from_the_free_atom": true}, "by_charge": {"0": {"mean_from_its_crystal_eV": {"r²SCAN": 2.68, "r²SCAN+rVV10": 2.52, "PBEsol": 2.66}, "mean_from_the_free_atom_eV": {"r²SCAN": -0.45, "r²SCAN+rVV10": -0.87, "PBEsol": -0.91, "HSE06": -0.16, "DD-PBE0": -0.11}, "r²SCAN_lowest_sites": {"cell 1": {"from_its_crystal_eV": 2.86, "film's_bonds_changed": {"broken": {"Si–O": 1}}, "neighbours_Å": "O 2.05, O 2.49, Si 2.66", "guest's_Bader_charge_e": 1.1, "cell's_moment_μB": 0, "highest_filled_level": {"over_the_film's_valence_edge_eV": 3.1, "share_on_the_guest": 0.35}, "lowest_empty_level": {"over_the_film's_valence_edge_eV": 6.06, "share_on_the_guest": 0.45}, "atoms_within_3.6_Å_of_the_guest_xyz": "O -0.02 1.43 -1.47; O -1.81 1.46 0.88; Si 2.58 -0.05 0.63; O 1.48 -0.59 -2.18; Si 1.13 1.01 -2.49; O -0.10 -2.60 -1.53; O -0.98 -2.76 0.93; O -0.92 0.37 3.02; Si -2.28 0.59 2.18; O 2.56 -1.62 1.08; O 1.38 2.76 1.36; O -2.83 -0.87 1.78; Si 1.07 -2.11 -2.54; Si -2.51 -2.23 0.95; Si -0.10 -3.53 -0.18"}, "cell 2": {"from_its_crystal_eV": 2.5, "film's_bonds_changed": {"broken": {"Si–O": 1}}, "neighbours_Å": "O 2.07, O 2.56, Si 2.63", "guest's_Bader_charge_e": 1.06, "cell's_moment_μB": 0, "highest_filled_level": {"over_the_film's_valence_edge_eV": 2.54, "share_on_the_guest": 0.39}, "lowest_empty_level": {"over_the_film's_valence_edge_eV": 5.65, "share_on_the_guest": 0.51}, "atoms_within_3.6_Å_of_the_guest_xyz": "O -0.28 2.02 -0.33; O -2.34 -0.69 -0.79; Si -1.49 0.83 2.01; O 1.54 -1.43 2.01; Si 0.73 3.20 -0.06; Si -2.64 -0.08 -2.30; O -0.99 0.06 3.39; O -1.42 -0.61 -3.19; O 3.46 0.08 0.81"}}}, "+1": {"mean_from_its_crystal_eV": {"r²SCAN": 2.3, "r²SCAN+rVV10": 2.09, "PBEsol": 2.41}, "mean_from_the_free_atom_eV": {"r²SCAN": -0.83, "r²SCAN+rVV10": -1.3, "PBEsol": -1.15, "HSE06": -0.8, "DD-PBE0": -1.02}, "r²SCAN_lowest_sites": {"cell 1": {"from_its_crystal_eV": 2.53, "charge_correction_in_that_eV": 0.37, "film's_bonds_changed": "none", "neighbours_Å": "O 2.47, O 2.53, O 2.58", "guest's_Bader_charge_e": 0.89, "cell's_moment_μB": 1.0, "guest's_Hirshfeld_moment_μB": 0.7, "highest_filled_level": {"over_the_film's_valence_edge_eV": 3.33, "share_on_the_guest": 0.64}, "lowest_empty_level": {"over_the_film's_valence_edge_eV": 4.79, "share_on_the_guest": 0.53}, "atoms_within_3.6_Å_of_the_guest_xyz": "O 0.62 -1.57 1.80; O -2.43 -0.44 0.56; O 2.17 -1.38 -0.20; O 1.64 1.56 -1.63; O -1.95 -1.68 -1.80; Si 1.88 -2.37 1.06; O 1.43 2.84 0.62; Si -3.06 -1.00 -0.87; O -2.01 1.48 2.26; Si 2.51 2.34 -0.46; Si 0.57 2.50 -2.47; O 1.57 -1.55 -2.79; O -0.69 1.70 -3.10"}, "cell 2": {"from_its_crystal_eV": 2.06, "charge_correction_in_that_eV": 0.38, "film's_bonds_changed": "none", "neighbours_Å": "O 2.42, O 2.52", "guest's_Bader_charge_e": 0.89, "cell's_moment_μB": 1.0, "guest's_Hirshfeld_moment_μB": 0.74, "highest_filled_level": {"over_the_film's_valence_edge_eV": 2.68, "share_on_the_guest": 0.69}, "lowest_empty_level": {"over_the_film's_valence_edge_eV": 4.27, "share_on_the_guest": 0.58}, "atoms_within_3.6_Å_of_the_guest_xyz": "O 1.31 -0.56 1.95; O -0.62 2.36 0.64; O -2.49 -0.10 -1.15; Si -1.81 2.20 1.80; O -1.27 1.22 2.99; O -2.61 -2.21 0.63; O 0.54 -2.44 -2.43; Si 2.99 -0.41 1.81"}}}, "+2": {"mean_from_its_crystal_eV": {"r²SCAN": 2.54, "r²SCAN+rVV10": 2.3, "PBEsol": 2.43}, "mean_from_the_free_atom_eV": {"r²SCAN": -0.59, "r²SCAN+rVV10": -1.09, "PBEsol": -1.14, "HSE06": -0.85, "DD-PBE0": -1.24}, "r²SCAN_lowest_sites": {"cell 1": {"from_its_crystal_eV": 2.89, "charge_correction_in_that_eV": 1.53, "film's_bonds_changed": "none", "neighbours_Å": "O 2.33, O 2.37, O 2.50", "guest's_Bader_charge_e": 1.58, "cell's_moment_μB": 0, "lowest_empty_level": {"over_the_film's_valence_edge_eV": 2.57, "share_on_the_guest": 0.62}, "atoms_within_3.6_Å_of_the_guest_xyz": "O 0.54 -1.42 1.76; O 1.95 -1.34 -0.25; O -2.40 -0.43 0.56; O 1.60 1.55 -1.66; O -1.84 -1.62 -1.71; O 1.27 2.65 0.59; Si 1.81 -2.31 1.09; O -1.90 1.46 2.19; Si -3.06 -0.98 -0.86; Si 2.46 2.32 -0.47; O 1.52 -1.47 -2.81; Si 2.71 -1.54 -1.74; Si 0.54 2.53 -2.48"}, "cell 2": {"from_its_crystal_eV": 2.19, "charge_correction_in_that_eV": 1.4, "film's_bonds_changed": {"broken": {"Si–O": 1}, "made": {"Si–O": 1}}, "neighbours_Å": "O 2.02, O 2.46, O 2.63", "guest's_Bader_charge_e": 1.54, "cell's_moment_μB": 0, "lowest_empty_level": {"over_the_film's_valence_edge_eV": 3.29, "share_on_the_guest": 0.6}, "atoms_within_3.6_Å_of_the_guest_xyz": "O -0.56 1.87 0.53; O 1.17 0.93 -1.95; O -1.33 0.79 -2.13; O 2.25 1.42 1.11; O 2.20 -1.43 -1.61; O -0.60 -1.63 -2.54; Si -0.12 1.73 -2.64; Si -1.12 2.55 1.85; Si -1.85 -0.62 -2.80; O -0.43 -3.37 -0.52; Si 2.31 -0.12 -2.58; O -1.82 1.39 2.70"}}}, "+3": {"mean_from_its_crystal_eV": {"r²SCAN": 6.84, "r²SCAN+rVV10": 6.52, "PBEsol": 6.45}, "mean_from_the_free_atom_eV": {"r²SCAN": 3.71, "r²SCAN+rVV10": 3.13, "PBEsol": 2.88, "HSE06": 3.33, "DD-PBE0": 2.81}, "r²SCAN_lowest_sites": {"cell 1": {"from_its_crystal_eV": 7.28, "charge_correction_in_that_eV": 3.27, "film's_bonds_changed": "none", "neighbours_Å": "O 2.12, O 2.35, O 2.40, O 2.42, O 2.43, O 2.46, O 2.47", "guest's_Bader_charge_e": 2.03, "cell's_moment_μB": 1.0, "guest's_Hirshfeld_moment_μB": 0.41, "highest_filled_level": {"over_the_film's_valence_edge_eV": -1.7, "share_on_the_guest": 0.36}, "lowest_empty_level": {"over_the_film's_valence_edge_eV": -0.91, "share_on_the_guest": 0.4}, "atoms_within_3.6_Å_of_the_guest_xyz": "O -1.07 -0.35 -1.79; O 1.60 1.04 1.37; O -0.50 -2.34 0.15; O -2.05 0.38 1.22; O 2.32 -0.64 -0.32; O 0.89 1.19 -1.96; O -0.95 2.28 0.11; Si 2.74 -0.21 1.24; Si -0.15 0.44 -3.00; Si -1.74 2.00 1.54; O 1.25 -2.49 -1.76; O -0.56 1.91 2.65; Si -2.76 -0.78 -1.91; Si -0.06 -3.26 -1.23; Si 1.07 2.08 2.63; Si -1.20 -2.94 1.58; O 2.40 -1.43 2.19; Si 2.70 -2.00 -1.25"}, "cell 2": {"from_its_crystal_eV": 6.4, "charge_correction_in_that_eV": 3.11, "film's_bonds_changed": {"broken": {"Si–O": 2}, "made": {"Si–O": 2}}, "neighbours_Å": "O 2.00, O 2.27, O 2.44, O 2.44, O 2.46, O 2.59", "guest's_Bader_charge_e": 2.02, "cell's_moment_μB": 1.0, "guest's_Hirshfeld_moment_μB": 0.45, "highest_filled_level": {"over_the_film's_valence_edge_eV": -1.55, "share_on_the_guest": 0.39}, "lowest_empty_level": {"over_the_film's_valence_edge_eV": -0.53, "share_on_the_guest": 0.42}, "atoms_within_3.6_Å_of_the_guest_xyz": "O 1.43 -0.89 -1.08; O 0.50 -1.66 1.46; O 1.51 0.54 1.83; O -0.80 1.38 -1.84; O -1.72 -0.95 -1.49; O -2.03 0.61 1.48; O 1.70 1.59 -1.34; Si 2.53 0.17 -1.62; O -0.36 -2.95 -0.60; Si 1.69 -1.00 2.42; Si -1.94 0.38 -2.49; Si 0.56 2.20 -2.32; Si 0.12 -3.20 0.92; Si -1.28 -2.56 -1.87; O -1.52 3.09 0.71"}}}}, "run_times": ["the guest's starting places, by geometry alone, 2 runs: 12 to 17 s each on 4 vCPUs (AMD EPYC 9755).", "relaxations with a learned potential, and not DFT, 16 runs (121 atoms): 3 to 24 s each on one shared H100.", "relaxations at each charge, in r²SCAN at the searches' cutoff, in our DFT code, 2 runs (121 atoms): 76 to 92 s each on one H100.", "single points in r²SCAN, then r²SCAN+rVV10, then PBEsol, with the search for lower states, in our DFT code, 10 runs (120 to 121 atoms): 51 to 324 s each on 8 vCPUs (AMD EPYC, AMD EPYC 9755).", "single points in HSE06, then DD-PBE0, with the search for lower states, in our DFT code, 2 runs (120 atoms): 13 to 21 s each on one H200.", "single points in HSE06, then DD-PBE0, with the search for lower states, in our DFT code, 8 runs (121 atoms): 15 to 40 s each on one H100.", "relaxations of the film with the guest taken out, in r²SCAN at the searches' cutoff, in our DFT code, 2 runs (120 atoms): 239 to 342 s each on 4 vCPUs (AMD EPYC 9755).", "single points in r²SCAN, with the search for lower states, in our DFT code (120 atoms): 69 s on 8 vCPUs (AMD EPYC 9755).", "the free atom in r²SCAN, in our DFT code (1 atoms): 185 s on 8 vCPUs (AMD EPYC).", "the free atom in r²SCAN+rVV10, in our DFT code (1 atoms): 380 s on 8 vCPUs (AMD EPYC).", "the free atom in PBEsol, in our DFT code (1 atoms): 100 s on 8 vCPUs (AMD EPYC).", "the free atom in HSE06, in our DFT code (1 atoms): 107 s on 8 vCPUs (AMD EPYC).", "the free atom in DD-PBE0, in our DFT code (1 atoms): 76 s on 8 vCPUs (AMD EPYC 9755).", "the guest's own crystal, relaxed in r²SCAN, in our DFT code (4 atoms): 27 s on 8 vCPUs (AMD EPYC).", "the guest's own crystal, relaxed in r²SCAN+rVV10, in our DFT code (4 atoms): 42 s on 8 vCPUs (AMD EPYC).", "the guest's own crystal, relaxed in PBEsol, in our DFT code (4 atoms): 17 s on 8 vCPUs (AMD EPYC)."]}